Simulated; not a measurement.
{"formula": "PbFeNpO6", "space_group": "P-31c", "property": "magnetic ground state among collinear orders", "method": {"name": "r²SCAN+U (U = 2.5 eV on Fe)", "program": "dft", "known_error": "On oxides and halides with a U in our tests, it told rightly whether a magnet has a net moment or is an antiferromagnet in 158 of 184, missed measured ordered moments by 0.3 μB on average, and gave an order to 10 of 11 that really have none."}, "notes": ["The moments are spins alone, and a site's is that within a sphere whose radius is about 0.4 of its atom's shortest bond.", "The values with spin–orbit coupling rest on a further run, with no atom moved and the spins started along c. All the others leave it out.", "In our tests on oxides, the gap in r²SCAN with a U missed measured ones by 0.5 eV on average, and was about as often too wide as too narrow.", "With spin–orbit coupling a gap in r²SCAN+U is usually too narrow, so it needn't be nearer the real one than the gap without.", "The nearest spins form triangles, whose three spins can't all be opposed. So a non-collinear order, which this search leaves out, may be lower."], "caution": "Some of these results are doubtful; see the notes after them.", "values": {"magnetic_order": "antiferromagnetic", "kind_of_order_is_decided_in_this_method": true, "net_moment_μB_per_formula_unit": 0.0, "site_moments_μB": {"Fe": [3.96, -3.96], "O": [0.1, -0.1]}, "with_spin_orbit": {"sizes_of_spin_moments_μB": {"Fe": 3.95}}, "without_it_on_the_same_k_points": {"sizes_of_spin_moments_μB": {"Fe": 3.96}}, "list_of_orders": [{"order": "the ground state's order (spins opposed in 2/3 of the Fe–Fe pairs at 5.39 Å and 1/3 at 6.14 Å)", "energy_meV_per_magnetic_atom": -6.4}, {"order": "spins opposed in 2/3 of the Fe–Fe pairs at 5.39 Å and half at 6.14 Å", "energy_meV_per_magnetic_atom": -5.5}, {"order": "spins opposed in 2/3 of the Fe–Fe pairs at 5.39 Å and 2/3 at 6.14 Å", "energy_meV_per_magnetic_atom": -4.5}, {"order": "spins opposed in none of the Fe–Fe pairs at 5.39 Å and all at 6.14 Å", "energy_meV_per_magnetic_atom": -2.1}, {"order": "parallel spins", "energy_meV_per_magnetic_atom": 0}]}, "structure": {"cell": {"a": 5.391, "c": 10.597}, "sites": [["Pb", "2b", 0, 0, 0], ["Fe", "2c", "1/3", "2/3", 0.25], ["Np", "2d", "2/3", "1/3", 0.25], ["O", "12i", 0.0017, 0.3733, 0.6468]], "relaxed_in": "r²SCAN+U (U = 2.5 eV on Fe)", "starting_structure": "a calculated one from the Alexandria database"}, "ground_state": {"method": "r²SCAN+U", "program": "dft", "energy_above_hull_meV_per_atom": 95}, "notes_on_the_results": {"notes": ["By their coarse meshes of k-points, the list's energies can be several meV off.", "Spins are opposed in 2/3 of the Fe–Fe pairs at 5.39 Å and in 1/3 at 6.14 Å. The spins form (100) layers 1.6 to 3.1 Å apart, two up and two down.", "This is the lowest state found from seven collinear starts. The list's distances and energies, per Fe, are from rougher runs with fewer k-points, on the structure relaxed from parallel spins. With the full k-points, and relaxed only where that promised a gain, this state lies 6.4 meV per Fe below parallel spins. Relaxing this order promised next to no gain, so its structure is the one to which the parallel start relaxed. The list leaves out further states, from −1.0 up.", "The ground state's band edges weren't searched for again with spin–orbit coupling, so its gap with that may be too wide."]}}